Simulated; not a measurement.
{"formula": "Nd2Fe15Co2", "space_group": "R-3m", "property": "relaxed structure and formation energy", "method": {"name": "r²SCAN", "program": "our DFT code", "known_error": "On magnetic metals in our tests, it missed measured formation enthalpies by 0.08 eV per atom and volumes by 2% on average. Its competing phases and elements may have used any of our builds. Put on one zero, their energies agreed within 0.13 meV per atom in nine of ten, but about one magnetic run in fifty ended in another state."}, "notes": ["A learned potential took the relaxation's first steps, and DFT finished it. No distortion of lower symmetry was looked for, except any that an order of spins or orbitals brings, so the crystal may be unstable against one.", "The hull is built from a list of measured and predicted phases of these elements, in the same method. Most of those were relaxed by a learned potential and then loosely by DFT, which in a few left the potential's cell as it was.", "The states at the Fermi level are averaged over about 0.1 eV.", "A label such as Fe1 counts that element's sites, in the structure's order.", "Our list of phases has no other structure of this formula, so none was compared.", "Nd is calculated as trivalent, with its 4f electrons held in the core, so their moment and levels are left out. Its PAW file is pslibrary's, regenerated with an added f projector that was set by agreement with VASP.", "Holding 4f in the core leaves false steps in formation energy from one lanthanide to the next. The energy above the hull mostly cancels these steps. r²SCAN puts the magnetic metals Cr, Fe and Co too low in energy beside many of their compounds, so one that has been made can seem unstable, most of all where that element is among its competing phases. In our tests, the formation energies of CoSb, Co₂P, Zr₂Co, HfCo₂, FeGe, FeSi and Cr₃Si lay about 0.1 to 0.2 eV per atom above measured ones, but those of Pt's alloys with Cr or Fe (CrPt₃, FePt, FePt₃ and Fe₃Pt) lay about as far below. A frozen 4f shell overstates the lanthanides' contraction.", "r²SCAN can give a metal moments that are too large, or that the real one lacks, and can choose the wrong order."], "values": {"formation_energy_eV_per_atom": 0.052, "energy_above_hull_meV_per_atom": 110, "band_gap_eV": 0.0, "states_at_fermi_level_per_eV_per_atom": 0.64, "unenhanced_sommerfeld_coefficient_mJ_per_K2_per_mol_of_atoms": 1.5, "density_g_per_cm3": 7.73, "volume_Å3_per_atom": 14.06, "magnetic_order_without_4f_moments": "ferromagnetic", "kind_of_order_is_decided_in_this_method": true, "net_moment_without_4f_moments_μB_per_formula_unit": 42.08, "dimensions_of_bonding": 3, "is_polar": false, "nearest_neighbours_Å": {"Co–Co": 2.33, "Fe–Fe": 2.46, "Nd–Fe": 3.06}, "neighbours": {"Nd": "18 Fe at 3.06 to 3.30 Å and 1 Co at 3.11 Å", "Fe1": "8 Fe at 2.46 Å, 2 Co at 2.65 Å and 2 Nd at 3.30 Å [icosahedron]", "Fe2": "8 Fe at 2.46 to 2.68 Å, 2 Co at 2.76 Å and 2 Nd at 3.06 Å [distorted icosahedron]", "Fe3": "8 Fe at 2.46 to 2.68 Å, 1 Co at 2.64 Å and 3 Nd (1 at 3.16, 1 at 3.20 and 1 at 3.29 Å) [distorted icosahedron]", "Co": "1 Co at 2.33 Å, 12 Fe (3 at 2.64, 3 at 2.65 and 6 at 2.76 Å) and 1 Nd at 3.11 Å"}, "lowest_mixture_of_other_formulas": [{"formula": "Fe4Co", "space_group": "I4/mmm", "share_of_atoms": 0.526, "formation_energy_eV_per_atom": -0.109, "structure_is_from": "Alexandria"}, {"formula": "Fe", "share_of_atoms": 0.368}, {"formula": "Nd", "share_of_atoms": 0.105}], "energy_above_that_mixture_meV_per_atom": 110}, "structure": {"cell": {"a": 8.582, "c": 12.562}, "sites": [["Nd", "6c", 0, 0, 0.3401], ["Fe", "9d", 0.5, 0, 0.5], ["Fe", "18f", 0.2916, 0, 0], ["Fe", "18h", 0.1637, 0.8363, 0.1749], ["Co", "6c", 0, 0, 0.0925]], "relaxed_in": "r²SCAN", "before_relaxation": {"source": "a calculated one from the Materials Project", "space_group": "R-3m", "cell": {"a": 8.558, "c": 12.451}, "sites": [["Nd", "6c", 0, 0, 0.3418], ["Fe", "9d", 0.5, 0, 0.5], ["Fe", "18f", 0.2903, 0, 0], ["Fe", "18h", 0.165, 0.835, 0.1761], ["Co", "6c", 0, 0, 0.0937]]}}, "notes_on_the_results": {"notes": ["The formation energy is relative to double hcp Nd, ferromagnetic bcc Fe and ferromagnetic fcc Co (lower in r²SCAN than its usual form).", "The relaxed crystal is itself among the listed phases, one from the Materials Project, and the Materials Project or the COD lists a sample in its space group."]}, "run_times": {"relaxation_and_ground_state": ["The learned potential PET-OMat, first guess at the structure, which DFT may not use (19 atoms): 9 s on 4 vCPUs (AMD EPYC).", "Our DFT code, r²SCAN single point (19 atoms, 50 k-points, spin-polarised): 39 s on 4 vCPUs (Intel Xeon 6975P-C).", "Our DFT code, r²SCAN single point (19 atoms, 175 k-points, spin-polarised, light settings): 37 s on 16 vCPUs (AMD EPYC).", "Our DFT code, r²SCAN relaxation, 2 runs (spin-polarised): 34 s (19 atoms, 175 k-points, 6 steps) and 61 s (38 atoms, 108 k-points, 7 steps) on 16 vCPUs (AMD EPYC).", "Our DFT code, r²SCAN relaxation, 2 runs (19 atoms, 175 k-points, spin-polarised): 81 s (2 steps) and 1.8 min (6 steps) on 4 vCPUs (Intel Xeon 6975P-C).", "Our DFT code, r²SCAN single point, 17 runs: from 11 s (19 atoms, 175 k-points, light settings) to 4.2 min (19 atoms, 175 k-points, spin-polarised, light settings) on 4 vCPUs, summing to 23 min.", "Our DFT code, r²SCAN single point, 2 runs (spin-polarised): 20 s (19 atoms, 175 k-points, light settings) and 96 s (38 atoms, 196 k-points) on 16 vCPUs.", "Our DFT code, r²SCAN single point with band energies (19 atoms, 400 k-points, bands at 98 k-points, spin-polarised): 34 s on 16 vCPUs (AMD EPYC).", "Together these used 3.0 vCPU-hours."]}}